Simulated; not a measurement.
{"formula": "Ca4AlN", "space_group": "Cmcm", "property": "plasma frequency and Fermi velocity", "method": {"name": "r²SCAN+rVV10", "program": "The DFT code and BoltzTraP2 26.3.1", "known_error": "In our tests on 28 metals, its plasma frequencies missed the measured ones by 13% in the median and were mostly too high, most of all in the magnets Fe and FeSn, at 1.7 and 2.6 times the measured."}, "notes": ["BoltzTraP2 interpolated the bands from 318 irreducible k-points. The sums over the Fermi surface are at 300 K, without spin–orbit coupling. The plasma frequency is Drude's, unscreened. All electrons are taken to have one mean free path λ, which isn't calculated. Correlations that make electrons heavier are left out.", "These are the figures of the magnetic order that is given, and can change much with that order.", "The remaining notes are on the crystal's structure and ground state.", "r²SCAN+rVV10 can give a metal moments that are too large, or that the real one lacks, and can choose the wrong order."], "caution": "The crystal's structure or ground state is in some doubt; see the notes after the results.", "structure": {"cell": {"a": 5.016, "b": 17.777, "c": 6.975}, "sites": [["Ca", "4a", 0, 0, 0], ["Ca", "4c", 0, 0.4143, 0.25], ["Ca", "8f", 0, 0.1825, 0.509], ["Al", "4c", 0, 0.6183, 0.25], ["N", "4c", 0, 0.906, 0.25]], "relaxed_in": "r²SCAN+rVV10", "starting_structure": "a calculated one from the Alexandria database"}, "values": {"plasma_frequency_eV": 1.92, "rms_fermi_velocity_1e5_m_per_s": 3.16, "resistivity_times_mean_free_path_1e-16_ohm_m2": 47.4, "lowest_plasma_frequency_eV": 0.6, "highest_plasma_frequency_eV": 2.95, "resistivity_times_mean_free_path_along_best_axis_1e-16_ohm_m2": 22.9, "resistivity_times_mean_free_path_along_worst_axis_1e-16_ohm_m2": 270, "spin_polarisation_of_current_percent": 50}, "ground_state": {"method": "r²SCAN+rVV10", "program": "dft", "energy_above_hull_meV_per_atom": 19, "magnetic_order": "ferromagnetic", "kind_of_order_is_decided_in_this_method": false}, "notes_on_the_results": {"notes": ["The plasma frequency is 2.95 eV along a, 1.42 along c and 0.60 along b, with a root mean square of 1.92.", "The resistivity times λ is 22.9 × 10⁻¹⁶ Ω m² along a, 63.0 along c and 270 along b, with a harmonic mean of 47.4.", "The mean plasma frequency is 1.67 eV for the majority spin and 0.97 eV for the minority spin, which add in squares. In these sums the two spins have 0.28 and 0.09 states per eV and atom, with root-mean-square velocities of 3.16 and 3.19 × 10⁵ m/s. With one relaxation time, the current's spin polarisation is 50%, in favour of the majority spin.", "The remaining notes are on the crystal's structure and ground state.", "The magnetic order is undecided, since no order with opposed spins was tried."]}, "run_times": {"this_property": ["r²SCAN+rVV10 single point with band energies, 5 runs (12 atoms, 320 k-points, spin-polarised): from 34 s (bands at 51 k-points) to 63 s (bands at 320 k-points) on 16 vCPUs (AMD EPYC), summing to 3.9 min.", "BoltzTraP2, band interpolation and Boltzmann transport, 3 runs (12 atoms): from 3 s (11 bands, 51 irreducible k-points) to 3 s (12 bands, 318 irreducible k-points) on 4 vCPUs (Intel Xeon), summing to 9 s.", "Together these used 63 vCPU-minutes."]}}